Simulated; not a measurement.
{"title": "HF splitting its H–F bond, from starts over AlF and O, on fluorinated α-Al₂O₃(1-102), with 8.2 terminal F and 8.2 bridging F per nm², at site 2", "sort": "a cation's further halogenation", "process": "chemical etching, by neutral molecules or atoms in a vacuum, with no ions, light or solvent", "equation": "*AlF + HF(g) → *AlF–F + H (on 1 O), where F171 is shared with Al143 and Al144", "notation": "A star marks an atom that is bound to the rest of the solid, a dot a dangling bond, and (g) one molecule or atom in the gas. A cation is written with every halogen that touches it, shared ones included, and without its other anions, so that isn't its valence.", "surface": "fluorinated α-Al₂O₃(1-102), with 8.2 terminal F and 8.2 bridging F per nm².", "molecules": ["HF, hydrogen fluoride"], "series": [{"series": "A molecule parts over two of the surface's atoms (the proton's relay: none; the surface: fluorinated α-Al₂O₃(1-102), with 8.2 terminal F and 8.2 bridging F per nm²; the site: 2; the cation's halogens: F; the atoms to which its halves are drawn: Al and O)", "what_changes": "the etchant", "here": "HF"}, {"series": "A molecule parts over two of the surface's atoms (the etchant: HF; the surface: fluorinated α-Al₂O₃(1-102), with 8.2 terminal F and 8.2 bridging F per nm²; the site: 2; the cation's halogens: F; the atoms to which its halves are drawn: Al and O)", "what_changes": "the proton's relay", "here": "none"}, {"series": "A molecule parts over two of the surface's atoms (the etchant: HF; the proton's relay: none; the cation's halogens: F; the atoms to which its halves are drawn: a cation and O)", "what_changes": "the surface and its site", "here": "fluorinated α-Al₂O₃(1-102), with 8.2 terminal F and 8.2 bridging F per nm²; site 2, Al and O"}], "method": {"slab": "The slab was cut from the bulk crystal, with 3 layers of five planes, of which the lowest is held. Some of the top layer's O were each exchanged for two F, at places that were sought with the learned potential PET-MAD and ranked in r²SCAN+rVV10. Its back has the same ending, which is held too. For this record DFT relaxed all but the 60 held atoms of the slab's 170 (Al₆₀O₇₀F₄₀), in a periodic cell of 10.80 by 11.29 Å at 87° (1.22 nm²) that is 25 Å high. The cell's sides and the held atoms' places were set beforehand, with our DFT code, another plane-wave PAW code.", "dft": "Plane-wave PAW DFT in VASP 6.6.1, with a cutoff of 500 eV, the Γ point alone, Gaussian smearing of 0.01 eV and a dipole correction. Each gas is one molecule in a box, at the same cutoff. The PAW datasets are VASP's Al, F_GW_new, H_GW and O_GW_new, whose projectors are applied in real space on slabs. Structures were converged on r²SCAN+rVV10's own forces, to 0.03 eV/Å unless a doubt says otherwise, by our optimiser, in which a learned potential only chooses the next point. Each energy is then a single point from a fresh start, with its total moment held at a whole number. Where a closed shell on a slab had orbitals that polarise easily, or a narrow gap, a start with opposed moments was tried too, and a triplet if that won, if the gap was narrow or, in r²SCAN+rVV10, if one atom had filled and empty levels close together. A molecule with a small gap was tried at other total moments. Other methods began from r²SCAN+rVV10's moments, and on a slab kept an open shell's total. The lowest state is given, and that search can miss a lower one. The values in HSE06-D3(BJ), rev-vdW-DF2 and RPBE are such single points on r²SCAN+rVV10's structures, and not those methods' own minima or saddles. RPBE has no dispersion term, so can put a state that dispersion binds, as it does a large adsorbed molecule, far too high. Short launches in RPBE start each run, seed its spins, and print the charges of r²SCAN+rVV10's orbitals, which they then hold still. Their energies and forces, of which VASP can warn, aren't used. HSE06's exact exchange is on VASP's coarser grid (PRECFOCK = Fast), which by an estimate puts about 1% of such cases off by 0.02 to 0.05 eV, or over 10% of a small value.", "search": "Paths were searched with the potential PET-MAD (PET-MAD-S 1.6, learned from r²SCAN without spin), with D3(BJ) added. From 5 choices of reacting atoms it relaxed 240 poses with the bonds half made, tried to climb from 30 of them to saddles, and drove the bonds from 78 other starts, and found 0 paths. A path, or another reaction altogether, may exist. Beside those counts, a second search from 27 new starts, with another learned potential, offered DFT no further path.", "zero_point_terms": "They are harmonic, from the vibrations of 12 atoms at and around the reacting bonds, with all the others held. DFT's are from central differences of 0.03 Å, which soften the turning of an X–H, so that a free H₂'s or HF's reads up to about 200i cm⁻¹. "}, "known_errors": ["This sort of step hasn't been checked against measurements. Where 17 saddles from the same search were set against experiments, mostly for small molecules on silicon and metals, r²SCAN+rVV10's energy from the gas was off by 0.38 eV on average (70% of their mean size), and too low in 16. These checks, and any counts of repeated searches, are from calculations in our DFT code, another code. The quickest 26 of 28 steps that were searched afresh in both codes had the same sort of outcome, though in one a search found only a part of the path. Their r²SCAN+rVV10 barriers and other energies differed by a mean 0.018 eV (under 2%), and by at most 0.05 eV but for two reaction energies (0.13 and 0.28 eV), whose searches probably found different products. The other 2 weren't compared.", "In a random 44 steps with a whole barrier, a harder search from another seed moved that by a mean 0.04 eV (3%), and lowered no highest saddle by over 0.05 eV, but in two it found only a barrier 0.3 or 0.5 eV (5 or 48%) higher. Of eight with a partial or stray path, it lowered one by 1.05 eV (75% of those barriers' mean). Of 11 with no barrier, it gave a saddle in one. ", "Energies are electronic ones, extrapolated to no smearing, with no zero-point, thermal or entropy terms and no spin–orbit coupling. They hold for this slab and coverage, and the slab's size wasn't varied for this case."], "doubts": ["Some of these results are doubtful; see the notes after them."], "reacting_bonds": {"mechanism_searched": "The molecule's F goes to Al. Its H is drawn towards O, but may end elsewhere.", "where_the_product's_search_began": "over two bonded atoms", "bonds_to_form": ["Al121–F171"], "bonds_to_break": ["F171–H172"], "pairs_that_the_search_drew_together": ["O135–H172"], "bonds_free_to_break_or_stay": ["Al121–O135"]}, "outcome": "No path for this step was found, so the barrier is unknown. The search ended thus: “The search with the potential found no path.” The product is the lowest that a separate search with the potential found, relaxed by DFT.", "values": [{"quantity": "barrier", "definition": "No path was found.", "eV": null}, {"quantity": "reaction energy, with further reactions", "definition": "The energy of the surface after the step less that of the reactants apart. It's negative where the step releases energy. It isn't that of the equation as written, since other bonds have changed too (in the surface after the step, Al121–F155 parted).", "eV": {"r²SCAN+rVV10": 0.4, "HSE06-D3(BJ)": 0.6, "rev-vdW-DF2": 0.62, "RPBE": 0.98}, "agreement": "The slab's 3 methods with dispersion agree on the sign, and span 0.22 eV, or 55% of r²SCAN+rVV10's value. RPBE, without dispersion, has the same sign as r²SCAN+rVV10.", "zero_point_term_to_add_eV": {"r²SCAN+rVV10": 0.12}}], "states": {"about": "All of these are r²SCAN+rVV10's, unless a key names another method. An atom's number is its place in the cell, and a bonded neighbour is any atom within about 1.3 times the sum of the covalent radii, which at a saddle can be a mere contact. Energies count from the surface before the step, with any arriving gas far away. Stiff vibrations are the harmonic ones above 1300 cm⁻¹, of the atoms around the reacting bonds alone. A slab's gap and edges are those of the whole thin slab at its k-points, surface states and underside included, so they aren't the material's own. Where a molecule has no bound empty level, its LUMO is a state of its box. The dipole is the whole cell's, and is positive where its positive end is on top. Bader's charges are from VASP's smooth valence density, in basins that critic2 found, and in tests lay up to 0.23 e from those of our DFT code (about 6% of Si's, and 10% of H's). ", "in_order": [{"state": "the surface before the step", "is": "a minimum", "lengths_Å": {"Al121–O135": 1.88}, "bonded_neighbours_Å": {"Al121": "O101 1.83, O114 1.85, O135 1.88, O120 1.94, O131 2.00, F155 1.93", "O135": "Al141 1.87, Al121 1.88, Al145 1.91, Al122 2.00"}, "bader_charges_e": {"Al121": 2.52, "O135": -1.67}, "gap_eV": {"r²SCAN+rVV10": 6.23, "HSE06-D3(BJ)": 7.51}, "band_edges_from_the_vacuum_eV": {"r²SCAN+rVV10": {"highest_filled": -11.29, "lowest_empty": -5.05}, "HSE06-D3(BJ)": {"highest_filled": -12.46, "lowest_empty": -4.95}}, "dipole_e_Å": -0.01}, {"state": "the arriving gas", "is": "a molecule of HF", "lengths_Å": {"F171–H172": 0.92}, "stiff_vibrations_per_cm": [4055], "bonded_neighbours_Å": {"F171": "H172 0.92", "H172": "F171 0.92"}, "bader_charges_e": {"F171": -0.77, "H172": 0.77}, "homo_lumo_gap_eV": {"r²SCAN+rVV10": 9.72, "HSE06-D3(BJ)": 10.73}}, {"state": "the surface after the step", "is": "a minimum", "energy_eV": 0.4, "lengths_Å": {"Al121–F171": 1.89, "F171–H172": 2.32, "O135–H172": 1.03, "Al121–O135": 1.96}, "stiff_vibrations_per_cm": [1301, 2691], "bonded_neighbours_Å": {"Al121": "O114 1.76, O120 1.85, O101 1.91, O135 1.96, O131 2.11, F171 1.89", "O135": "H172 1.03, Al121 1.96, Al141 1.98, Al145 2.01, Al122 2.38", "F171": "Al143 1.87, Al121 1.89, Al144 2.34", "H172": "O135 1.03"}, "bader_charges_e": {"Al121": 2.52, "O135": -1.59, "F171": -0.89, "H172": 0.71, "sum over the atoms from the gas": -0.18}, "gap_eV": {"r²SCAN+rVV10": 6.18, "HSE06-D3(BJ)": 7.47}, "band_edges_from_the_vacuum_eV": {"r²SCAN+rVV10": {"highest_filled": -10.59, "lowest_empty": -4.41}, "HSE06-D3(BJ)": {"highest_filled": -11.78, "lowest_empty": -4.31}}, "dipole_e_Å": 0.46, "other_bonds_since_the_reactants": "Al143–F171, Al144–F164 and Al144–F171 formed, and O114–Al144, Al121–F155, O133–Al144, Al143–F155 and Al144–F151 parted"}]}, "structures": {"about": "Positions in Å of the reacting groups and the atoms that hold them, with the vacuum along +z. The minima and saddles are r²SCAN+rVV10's. The slab is periodic in its plane, so two bonded atoms may be printed a cell apart.", "the surface before the step": "O101 1.08 5.48 12.97; O114 -1.43 5.84 14.33; O120 0.60 7.65 14.33; Al121 0.39 5.75 14.65; Al122 1.28 2.36 14.65; O131 2.20 6.07 15.42; O135 0.55 4.05 15.42; Al141 -0.87 3.16 16.25; Al143 1.56 7.67 16.25; Al144 -1.95 6.65 16.25; Al145 2.24 4.39 16.25; F155 -0.10 6.49 16.36", "the surface after the step": "O101 1.07 5.49 13.01; O114 -1.41 5.79 14.22; O120 0.59 7.70 14.26; Al121 0.28 5.93 14.69; Al122 1.32 2.26 14.64; O131 2.25 6.12 15.42; O135 0.44 4.23 15.65; Al141 -1.07 3.08 16.21; Al143 1.65 7.64 16.41; Al144 -1.62 7.92 17.48; Al145 2.39 4.46 16.11; F155 -0.31 8.02 18.46; F171 0.05 6.67 16.41; H172 0.48 4.41 16.67"}, "notes_on_the_results": {"doubts": ["By the surface after the step, Al121–F155 parted too. The search didn't ask for that, and the energies include it."]}, "run_times": ["search for the step's paths with the learned potential PET-MAD and D3(BJ), 2 runs (172 atoms): 10,725 to 16,855 s each on 16 vCPUs (AMD EPYC, Intel Xeon).", "starts for a second search with the learned potential PET-MAD and D3(BJ), 2 runs (172 atoms): 418 to 554 s each on 8 vCPUs (AMD EPYC, Intel Xeon).", "searches for saddles and their ends with a learned potential, and not DFT, 2 runs (172 atoms): 83 to 243 s each on one shared H100.", "search for the lowest product with the learned potential PET-MAD and D3(BJ) (172 atoms): 810 s on 16 vCPUs (AMD EPYC).", "r²SCAN+rVV10 relaxation in VASP, with the learned potential PET-MAD choosing the steps, 2 runs (170 to 172 atoms): 307 to 519 s each on 32 vCPUs (AMD EPYC).", "r²SCAN+rVV10 single point in VASP, after a rough start in RPBE, 2 runs (170 to 172 atoms): 317 to 326 s each on 32 vCPUs (AMD EPYC, Intel Xeon).", "r²SCAN+rVV10 relaxation of a molecule in VASP, with the learned potential PET-MAD choosing the steps (2 atoms): 112 s on 8 vCPUs (AMD EPYC).", "r²SCAN+rVV10 single point of a molecule in VASP, after a rough start in RPBE (2 atoms): 94 s on 8 vCPUs (AMD EPYC).", "rev-vdW-DF2 single point of a molecule in VASP, after a rough start in RPBE (2 atoms): 34 s on 8 vCPUs (AMD EPYC).", "RPBE single point of a molecule in VASP, after a rough start in RPBE (2 atoms): 20 s on 8 vCPUs (AMD EPYC).", "HSE06-D3(BJ) single point of a molecule in VASP, after a rough start in RPBE (2 atoms): 30 s on 8 vCPUs (AMD EPYC).", "rev-vdW-DF2 single point in VASP, after a rough start in RPBE, 2 runs (170 to 172 atoms): 249 to 278 s each on 16 vCPUs (AMD EPYC, Intel Xeon).", "RPBE single point in VASP, after a rough start in RPBE, 2 runs (170 to 172 atoms): 212 to 261 s each on 16 vCPUs (AMD EPYC, Intel Xeon).", "HSE06-D3(BJ) single point in VASP, after a rough start in RPBE, 2 runs (170 to 172 atoms): 695 to 1,026 s each on 32 vCPUs (AMD EPYC).", "r²SCAN+rVV10 force constants by finite differences in VASP, 2 runs (170 to 172 atoms): 8,556 to 16,305 s each on 32 vCPUs (AMD EPYC).", "r²SCAN+rVV10 force constants by finite differences in VASP (2 atoms): 263 s on 8 vCPUs (AMD EPYC)."]}